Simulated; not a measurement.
{"formula": "CaCuMnTe3", "space_group": "P2_1/m", "property": "electric field gradients and quadrupole couplings", "method": {"name": "r²SCAN+rVV10", "program": "dft", "known_error": "In our tests on 74 crystals, none a known magnet or with a U, 83 quadrupole couplings lay typically 10% from the measured ones, but small ones can be far off, and in four salts with nearly degenerate d orbitals Fe's Mössbauer splittings were mostly 1.6 to 3 times too large."}, "notes": ["The gradients are for atoms at rest. Vzz is the tensor's principal value of largest size. A coupling is the size of eQVzz/h, for the isotope's tabulated quadrupole moment Q (Stone, IAEA, INDC(NDS)-0833, 2021). A site's number counts its element's sites in the structure's order.", "Spin–orbit coupling is left out, which can move the gradients at and beside Te. In our tests it moved some heavy elements' by next to nothing, and Bi's in Bi₂Se₃ by over half.", "The gradients are those of the magnetic state, whose order, uneven filling of the orbitals or slight distortion can give a site a gradient or an asymmetry that the structure's symmetry forbids. Where it makes a site's atoms differ, the largest is given. An NQR line leaves out the hyperfine field of that order, which would split it.", "The remaining notes are on the crystal's structure and ground state.", "r²SCAN+rVV10 can give a metal moments that are too large, or that the real one lacks, and can choose the wrong order."], "caution": "Some of these results are doubtful; see the notes after them.", "structure": {"cell": {"a": 7.545, "b": 4.068, "c": 10.189, "beta": 102.44}, "sites": [["Ca", "2e", 0.2412, 0.25, 0.3101], ["Cu", "2e", 0.0642, 0.25, 0.5819], ["Mn", "2e", 0.6776, 0.25, 0.1561], ["Te", "2e", 0.0699, 0.25, 0.8414], ["Te", "2e", 0.5837, 0.25, 0.8638], ["Te", "2e", 0.7242, 0.25, 0.4467]], "relaxed_in": "r²SCAN+rVV10", "starting_structure": "a calculated one from the Open Quantum Materials Database"}, "values": {"sites": {"Ca": {"Vzz_1e21_V_per_m2": 1.67, "asymmetry": 0.18, "isotope": "43Ca", "quadrupole_coupling_size_MHz": 1.65, "highest_NQR_line_MHz": 0.352}, "Cu": {"Vzz_1e21_V_per_m2": -1.62, "asymmetry": 0.53, "Vzz_axis": "along c (towards a neighbouring Te)", "isotope": "63Cu", "quadrupole_coupling_size_MHz": 8.63, "highest_NQR_line_MHz": 4.51}, "Mn": {"Vzz_1e21_V_per_m2": 1.0, "asymmetry": 0.13, "isotope": "55Mn", "quadrupole_coupling_size_MHz": 7.99, "highest_NQR_line_MHz": 2.39}, "Te1": {"Vzz_1e21_V_per_m2": 6.91, "asymmetry": 0.94}, "Te2": {"Vzz_1e21_V_per_m2": -12.6, "asymmetry": 0.8}, "Te3": {"Vzz_1e21_V_per_m2": -11.8, "asymmetry": 0.69}}}, "ground_state": {"method": "r²SCAN+rVV10", "program": "dft", "energy_above_hull_meV_per_atom": 82, "magnetic_order": "ferromagnetic", "kind_of_order_is_decided_in_this_method": false}, "notes_on_the_results": {"notes": ["By Löwdin's projections, Cu's d orbitals hold 9.80 electrons, and dxy + dx²−y² − (dxz + dyz)/2 − dz² is −0.02, with z along the axis of Vzz. These counts move charge from anions to cations, so they compare only between sites with like neighbours, and to about 0.03 electron. A positive imbalance makes Vzz more positive, but uneven p orbitals, which aren't counted, often outweigh it.", "At Ca, Mn, Te1, Te2 and Te3, a coarser mesh of k-points may change the gradient by up to a quarter, or by 0.04 × 10²¹ V/m² where it is small.", "Where the asymmetry is near 1, Vzz's sign and axis say little.", "The remaining notes are on the crystal's structure and ground state.", "The magnetic order is undecided, since the lowest states are too close to rank with confidence."]}, "run_times": {"this_property": ["r²SCAN+rVV10 single point with electric field gradients, 2 runs (12 atoms, spin-polarised): 70 s (300 k-points) and 2.0 min (630 k-points) on 16 vCPUs (AMD EPYC).", "r²SCAN+rVV10 single point (12 atoms, 320 k-points, spin-polarised): 89 s on 16 vCPUs (AMD EPYC).", "Together these used 75 vCPU-minutes."]}}